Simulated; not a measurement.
{"property": "adsorption energy", "adsorbate": "HCOOH", "adsorbate_name": "formic acid", "adsorbate_formula": "CH2O2", "surface": "bare rutile TiO₂(110)", "series": ["Adsorption of HCOOH on the bare (110) faces of rutile oxides, changing the metal", "Adsorption of HCOOH on rutile TiO₂(110), changing how the surface is ended"], "definition": "The energy of the slab with one adsorbate, less those of the relaxed clean slab and the free adsorbate, so that a negative one means binding. It has no zero-point, thermal or spin–orbit term.", "method": "Plane-wave PAW DFT, with a dipole correction and Gaussian smearing of 0.01 eV, extrapolated to none. r²SCAN+rVV10 relaxed the slabs at a cutoff of 570 eV with a shifted 2×2 mesh. rev-vdW-DF2, RPBE-D3, HSE06-D3 and ωB97M-V are self-consistent single points on those structures, at 510 eV (570 for ωB97M-V). D3 is the dftd3 library's, with zero damping for RPBE and Becke–Johnson damping for HSE06. The free adsorbate is in a box, at Γ. The DFT code's cutoffs are the middle of a smooth edge, and its single points have its search for lower electronic states. The slab's runs have no spin, and that with the adsorbate was tested for a magnetic state.", "slab": "The slab was cut from the bulk crystal, with 3 trilayers, of which the lowest is held. Its back has split water, which stands in for the crystal below. Its cell has 78 O, 12 H and 36 Ti, and one adsorbate on one side, which is 0.87 per nm².", "search": "The learned potential PET-MAD with D3 proposed poses from 80 starts and 48 further moves, and a second search proposed other sites for a product. DFT took a few steps in 12 trials, and went on to relax 3. The search was for the whole molecule, and didn't look for its reactions, whose products may lie much lower. Starts were put in contact, so a barrier may lie between the gas and a structure here.", "known_errors": "Against 25 measured energies of small molecules on bare MgO, TiO₂ and ZnO, r²SCAN+rVV10 passed our check. It missed them by 0.12 eV on average (20% of their mean), always binding too strongly, and changes between like cases by 0.08 eV (23%). The other methods' errors in the energies were 9% in rev-vdW-DF2, 17% in RPBE-D3, 24% in HSE06-D3 and 19% in ωB97M-V. In 76 adsorptions of molecules on silicon and, less often, its oxide and nitride, mostly weak ones, the mean differences from our values corrected to CCSD(T) were 8% (0.05 eV) for r²SCAN+rVV10, 10% for rev-vdW-DF2, 12% for ωB97M-V, 15% for RPBE-D3 and 17% for HSE06-D3. In 70 random cases, two searches that were at least as thorough as this one differed by over 0.05 eV in five (by up to 1.2 eV, or about 50%), and in a sixth only one of them found a minimum with the molecule whole. So a lower structure is missed in a few per cent or more. In 25 cases, 1.3 to 2 times the area moved the energy by 0.02 eV on average (1%), and 0.19 at most. In 27 cases on nine crystalline faces, a slab half as thick again moved it by 0.01 eV on average (1%) and 0.08 at most, but on rutile TiO₂(110) the thickness moved it by up to 0.3 eV (12%).", "notes": ["Binding on this face swings with the number of layers. On the bare slab, split water is bound about 0.1 eV (8%) more strongly than the mean for six and seven layers, and NH₃ within 2% of it. The slab's highest filled level lies in its lower half, about 0.3 eV inside the upper half's gap."], "adsorption_energy_eV": {"r²SCAN+rVV10": -1.46, "rev-vdW-DF2": -1.26, "RPBE-D3": -1.04, "HSE06-D3": -1.43, "ωB97M-V": -1.39}, "agreement": "The 5 functionals agree on the sign. They span 0.42 eV, or 29% of r²SCAN+rVV10's value.", "lower_product_from_another_start": {"about": "So in r²SCAN+rVV10 the whole adsorbate is at best metastable. The barrier to this wasn't calculated and may be high, and other products may lie lower.", "binding": "It is split into CHO2 (bonded to the surface's Ti) and H (bonded to the surface's O). Within the adsorbate 1 O–H bond opened.", "energy_from_the_same_zero_eV": {"r²SCAN+rVV10": -2.24, "rev-vdW-DF2": -1.89, "RPBE-D3": -1.55, "HSE06-D3": -2.17, "ωB97M-V": -2.27}}, "log10_of_the_desorption_rate_per_s": {"about": "Only an estimate, which takes the binding energy for the barrier. Its prefactor of 1e16 per second is assumed, and could be off by two or three powers of ten. Each 0.1 eV of error in the energy is about another, and r²SCAN+rVV10 mostly binds too strongly, so the true rate is probably higher, and may lie outside the range. A reaction may come first.", "150 °C": {"r²SCAN+rVV10": -1, "range_over_the_functionals": [-1, 4]}, "300 °C": {"r²SCAN+rVV10": 3, "range_over_the_functionals": [3, 7]}}, "in_r²SCAN+rVV10": {"geometry": {"about": "A bond here is a distance within 0.4 Å of the sum of two covalent radii, or 0.3 Å with H.", "binding": "1 of its O is bonded to 1 Ti of the surface. It donates 1 hydrogen bond.", "bonds_to_the_surface": {"adsorbate O (which had bonds to 1 C) to surface Ti (which had bonds to 5 O)": {"ang": [2.08], "bond_index_ICOBI": [0.38]}}, "hydrogen_bonds_ang": [{"adsorbate O–H···O": 1.41}], "height_of_its_lowest_O_over_the_outermost_O_ang": 0.82, "its_most_changed_bonds_free_and_adsorbed_ang": {"O–H": [[0.97, 1.061]], "C–O": [[1.343, 1.276], [1.197, 1.237]], "C–H": [[1.098, 1.095]]}, "largest_move_in_the_slab_but_for_H_ang": {"Ti": 0.17}, "shortest_distance_to_its_periodic_images_ang": 9.74}, "parts_of_the_energy_eV": {"straining_the_slab": 0.47, "straining_the_adsorbate": 0.35, "joining_the_two_in_those_shapes": -2.28}, "rVV10's_term_within_the_whole_eV": -0.23, "bader_charges_e": {"net_on_the_adsorbate's_atoms": 0.03, "at_its_closest_bonds_before_and_after": {"adsorbate O (which had bonds to 1 C)": [-1.21, -1.26], "surface Ti (which had bonds to 5 O)": [2.33, 2.39]}}, "dipole_of_the_free_adsorbate_debye": 1.55, "shift_of_the_vacuum_level_on_adsorption_eV": -0.51, "vibrations": {"about": "Harmonic and unscaled. The slab is fixed but for atoms bonded to the adsorbate (unless 6.5 or more times as heavy as their partner), so some modes are partly the slab's. The zero-point change is with all of it fixed. The adsorbed list has only modes with over 12% of their kinetic energy on the adsorbate. Modes against the surface are rough, and those under 100 cm⁻¹ aren't listed.", "free_per_cm": [3706, 3030, 1809, 1400, 1300, 1117, 1044, 693, 631], "adsorbed_per_cm": [3070, 2098, 1598, 1444, 1416, 1324, 1177, 1044, 714, 342, 273, 234, 221, 150, 116], "change_of_zero_point_energy_on_adsorption_eV": 0.02}, "other_relaxed_structures": [{"binding": "1 of its O is bonded to 1 Ti of the surface; its C is bonded to 1 O of the surface. It donates 1 hydrogen bond.", "closest_bonds": ["adsorbate O (which had bonds to 1 C) to surface Ti (which had bonds to 5 O), 1.80 Å", "adsorbate C (which had bonds to 1 H and 2 O) to surface O (which had bonds to 2 Ti), 1.43 Å"], "energy_from_the_same_zero_eV": -1.0}], "structure": {"about": "In Å, from the slab's nearest atom, with z along the outward normal.", "cell_ang": [[10.972, 0.0, 0.0], [3.312, 10.46, 0.0], [0.0, 0.0, 27.0]], "adsorbate": ["O -0.79 1.09 2.08", "C -1.54 2.11 1.90", "O -1.90 2.60 0.82", "H -0.46 0.63 1.18", "H -1.88 2.58 2.83"], "nearest_atoms_of_the_slab": ["O 0.00 0.00 0.00", "Ti -1.88 2.57 -1.25", "O -3.82 2.67 -1.16", "O -1.39 4.45 -1.17", "O -2.37 0.68 -1.16", "O 0.07 2.47 -1.17", "Ti 1.27 0.83 -1.11", "Ti -1.18 -0.95 -1.11", "O -2.34 -1.77 0.00", "O 2.40 1.70 0.00", "O -3.78 5.17 0.00", "Ti 0.50 4.31 -1.45", "Ti -4.27 0.82 -1.45", "O 0.05 -0.08 -2.55"]}}, "orbital_levels_from_the_vacuum_eV": {"about": "A thin slab's edges differ from a thick crystal's, and may be those of either face. An empty level within 1.2 eV of the vacuum is left out.", "r²SCAN+rVV10": {"clean_slab_over_the_whole_zone": {"highest_filled": -7.53, "lowest_empty": -5.3}, "free_adsorbate": {"highest_filled": -7.23}, "clean_slab_on_the_mesh": {"highest_filled": -7.59, "lowest_empty": -5.22}, "with_the_adsorbate_on_the_mesh": {"highest_filled": -7.08, "lowest_empty": -4.69, "shares_of_those_on_the_adsorbate": [0.0, 0.0]}}, "HSE06": {"clean_slab_over_the_whole_zone": {"highest_filled": -8.26, "lowest_empty": -4.88}, "free_adsorbate": {"highest_filled": -8.21}, "clean_slab_on_the_mesh": {"highest_filled": -8.33, "lowest_empty": -4.82}, "with_the_adsorbate_on_the_mesh": {"highest_filled": -7.82, "lowest_empty": -4.28, "shares_of_those_on_the_adsorbate": [0.0, 0.0]}}}, "runs_below": "They are those on the slab with its adsorbate, and any that ran out of memory. The references' had like inputs, and are left out with their warnings. The first steps were stopped after six on purpose, which the DFT code can call a failure.", "run_times": ["search for poses with the learned potential PET-MAD-S 1.6.0 and D3 (131 atoms): 1,052 s on 16 vCPUs (Intel Xeon).", "r²SCAN+rVV10 first steps from several poses in the DFT code, 4 runs (131 atoms): 397 to 1,122 s each on 8 vCPUs (AMD EPYC, Intel Xeon).", "r²SCAN+rVV10 relaxation, 3 runs (131 atoms): 101 to 848 s each on 8 vCPUs (AMD EPYC, Intel Xeon).", "relaxations with a learned potential, and not DFT (131 atoms): 36 s on one shared H100.", "r²SCAN+rVV10 forces at displaced structures, for vibrations, in the DFT code (131 atoms): 4,462 s on 8 vCPUs (Intel Xeon).", "r²SCAN+rVV10 single point, 3 runs (131 atoms): 212 to 803 s each on 16 vCPUs (AMD EPYC, Intel Xeon).", "rev-vdW-DF2 and RPBE single points, 2 runs (131 atoms): 238 to 256 s each on 8 vCPUs (Intel Xeon).", "run in the DFT code that needed more memory, 4 runs: 727 to 2,971 s each on 8 vCPUs (AMD EPYC, Intel Xeon).", "HSE06 single point, 2 runs (131 atoms): 1,264 to 1,918 s each on 16 vCPUs (Intel Xeon).", "ωB97M-V single point, 2 runs (131 atoms): 2,983 to 3,189 s each on 16 vCPUs (AMD EPYC)."]}